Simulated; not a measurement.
{"formula": "Ba3PdAu3", "space_group": "Imm2", "property": "Mössbauer parameters", "of": {"nucleus": "197Au"}, "method": {"name": "r²SCAN", "program": "dft", "known_error": "Those of linear gold(I) were 11 to 38% too small, and those of square-planar gold(III) up to 1.9 mm/s off, most of all where the measured one is near zero."}, "notes": ["Spin–orbit coupling is left out, which can move the gradients at and beside Au. In our tests it moved some heavy elements' by next to nothing, and Bi's in Bi₂Se₃ by over half.", "Where the asymmetry is near 1, the signs and Vzz's axis say little.", "The line was fitted to shifts from −1.47 to +2.45 mm/s, so one outside that range may be further off."], "values": {"sites": {"Au1": {"isomer_shift_mm_per_s": null, "quadrupole_splitting_mm_per_s": 2.65, "Vzz_1e21_V_per_m2": 24.6, "asymmetry": 0.31, "Vzz_axis": "along a"}, "Au2": {"isomer_shift_mm_per_s": null, "quadrupole_splitting_mm_per_s": 2.18, "Vzz_1e21_V_per_m2": 20.5, "asymmetry": 0.11, "Vzz_axis": "along a"}, "Au3": {"isomer_shift_mm_per_s": null, "quadrupole_splitting_mm_per_s": 3.23, "Vzz_1e21_V_per_m2": 27.3, "asymmetry": 0.85, "Vzz_axis": "along a"}}}, "structure": {"cell": {"a": 4.405, "b": 4.744, "c": 20.732}, "sites": [["Ba", "2a", 0, 0, 0], ["Ba", "2a", 0, 0, 0.3633], ["Ba", "2b", 0, 0.5, 0.1759], ["Pd", "2b", 0, 0.5, 0.6113], ["Au", "2a", 0, 0, 0.5373], ["Au", "2a", 0, 0, 0.8266], ["Au", "2b", 0, 0.5, 0.7418]], "relaxed_in": "r²SCAN", "starting_structure": "a calculated one from the Alexandria database"}, "ground_state": {"method": "r²SCAN", "program": "dft", "energy_above_hull_meV_per_atom": 12, "magnetic_order": "none"}, "notes_on_the_results": {"notes": ["The parameters are for atoms at rest. Velocities are for the γ ray of 77.3 keV. The splitting has the sign of eQVzz, for the ground level's tabulated quadrupole moment Q of +547 mb (Stone, IAEA, INDC(NDS)-0833, 2021). A site's number counts its element's sites in the structure's order.", "At Au1 the isomer shift comes out as +6.65 mm/s.", "At Au2 the isomer shift comes out as +6.66 mm/s.", "At Au3 the isomer shift comes out as +6.14 mm/s.", "By Löwdin's projections in the DFT code, Au1's d orbitals hold 9.71 electrons, and dxy + dx²−y² − (dxz + dyz)/2 − dz² is 0.00, with z along the axis of Vzz; Au2's d orbitals hold 9.72 electrons, and dxy + dx²−y² − (dxz + dyz)/2 − dz² is 0.00, with z along the axis of Vzz; Au3's d orbitals hold 9.73 electrons, and dxy + dx²−y² − (dxz + dyz)/2 − dz² is 0.00, with z along the axis of Vzz. These counts move charge from anions to cations, so they compare only between sites with like neighbours, and to about 0.03 electron. A positive imbalance makes Vzz more positive, but uneven p orbitals, which aren't counted, often outweigh it.", "The isomer shift is against a source in Pt, from the density at the nucleus by a straight line that is fitted to the measured shifts of 12 sites. It misses those by nearly a fifth of their range, so the shift isn't given as a value."]}, "run_times": {"this_property": ["r²SCAN single point with electric field gradients (7 atoms, 1,920 k-points): 4.1 min on 4 vCPUs (Intel Xeon).", "r²SCAN single point with electric field gradients on a coarser k-mesh as a check (7 atoms, 945 k-points): 2.3 min on 4 vCPUs (Intel Xeon).", "r²SCAN single point (7 atoms, 432 k-points): 49 s on 4 vCPUs (AMD EPYC).", "Together these used 29 vCPU-minutes."]}}